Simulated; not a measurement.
{"material": "amorphous SiO₂/largely crystalline HfO₂ with an oxide layer of 50% Lu and 50% Nb, at 3.6×10¹⁴ cations/cm²", "family": "thinner and thicker dipole layers between amorphous silica and largely crystalline hafnia", "design": {"dopant": "Lu", "codopant": "Nb", "share": 50, "cations": 4}, "added_cations_1e14_per_cm2": {"Lu": 1.81, "Nb": 1.81}, "method": "Learned potentials made this structure. NEP89 quenched the two films, and PET-MAD relaxed them, and then, with every mass set to 25 u, melted the middle of the stack at 5000 K, held it at 3200 K for 4.5 ps, cooled it to 1400 K in 9 ps and then to 100 K, and relaxed it. r²SCAN at 500 eV (PAW, Γ point, dipole correction) then relaxed it for up to 12 steps, towards 0.12 eV/Å. Atoms tagged 0 stayed where the potentials put them, and those tagged 2 moved as one body. The undoped stacks' and crystalline oxides' values were calculated beforehand in the DFT code, with the same PAW files. A threshold shift is the vacuum step of a blank, which is the same stack with a layer of HfO₂, less this stack's. The blank's layer has as many cations as this one. What HSE06 adds to the blank is taken from a blank with eight. No cell was tested for whether bonds still join the silica to the hafnia.", "check_against_measurements": "At this dose the method failed its check. With La, Al and Y, mean shifts from the blank were 0.165 V off, where predicting no shift gives 0.166, though the three came out in the measured order. From the stack with no layer, which wasn't the check's zero, they were 0.05 V off. The measured values were interpolated or scaled from other doses, and the other elements and quantities are unchecked at this one. No measured shift was compared for Lu. No measured shift was compared for Nb.", "limits": "There is no silicon channel, gate metal or fixed charge, and the layer was put at the interface by hand. The potentials have no explicit long-range electrostatics. PET-MAD's energies favour large dipoles more than r²SCAN's do, so it probably exaggerates differences between layers. The slab's free faces can set its gap. The melt's height is fixed by an assumed volume for each oxide, which the added thickness mostly repeats.", "note": "This is one small glass. Its step scatters from glass to glass by 0.6 to 1.2 V, depending on the layer, so only the mean of many is a prediction. A state's shares are as the DFT code divides it among the atoms, and another division would give other shares.", "zero_of_the_shifts": "The blank only adds HfO₂ to HfO₂, which should shift nothing, yet its vacuum step lies 0.21 ± 0.05 V from that of the stack with no layer, for an unknown cause. So the zero of these shifts is unsure by about that much, and those from the blank were mostly more negative than the measured ones. This layer's mean shift is negative from the blank and positive from the stack with no layer, so the calculation doesn't show which way it moves a threshold.", "threshold_shift_of_all_cells_V": {"mean": -0.045, "standard_error": 0.076, "cells": 127, "mean_from_the_stack_with_no_layer": 0.175}, "r2SCAN": {"vacuum_step_hafnia_less_silica_eV": -2.034, "slab_gap_eV": 3.252, "highest_filled_state_shares": {"Si": 0.03, "O": 0.91, "Hf": 0.0, "Lu": 0.05, "Nb": 0.01}, "lowest_empty_state_shares": {"Si": 0.01, "O": 0.38, "Hf": 0.19, "Lu": 0.01, "Nb": 0.41}, "threshold_shift_V": 0.342, "largest_force_left_eV_per_angstrom": 0.105, "dopants": {"Lu": {"effective_coordination_number": 4.5, "oxygen_bond_angstrom": 2.167, "share_of_its_oxygens_on_Si": 0.5, "share_of_its_oxygens_on_Hf": 0.4}, "Nb": {"effective_coordination_number": 4.62, "oxygen_bond_angstrom": 1.922, "share_of_its_oxygens_on_Si": 0.6, "share_of_its_oxygens_on_Hf": 0.3}}, "Si_O_Si_bridges": 42, "oxygens_on_one_Si": 12, "O_O_bonds": 0}, "structure_from_the_learned_potentials": {"cell_angstrom": [10.5, 10.5, 28.0], "elements": "Si Si O O O Si O Si Si O O Si O O Si O O O O O O Si O O Si Si Si Si O O O Si O O O O Si O Si O O O O O Si O O O Si O O Si O Si O O Si O O O Si O Si O O O O O Si O Si O Hf O Hf O O O O O O O O O Hf Hf Hf Hf O O O O O O O Hf Hf Hf O O O O O Hf Hf O O O O Hf O Hf O O O Hf O Hf Hf O Hf O O Hf O O O O Hf Hf Hf O Hf O O O O O Hf O Hf O O O Lu O Lu Nb O O O Nb O O O O", "tags": "110100111011100001001011010000100110001000000011011111000101111100111011111111111121212121222112112221222221222212122122121212212121112121111222111111111111", "positions_angstrom": [[9.505, 7.21, 12.45], [5.716, 7.532, 9.528], [6.332, 1.3, 5.21], [9.745, 7.962, 13.956], [5.314, 8.679, 8.417], [4.929, 1.329, 6.064], [4.64, 1.539, 11.924], [8.104, 4.915, 10.355], [1.157, 0.692, 12.557], [9.841, 3.925, 6.937], [6.631, 5.333, 10.988], [7.694, 1.24, 14.526], [0.96, 3.856, 11.465], [1.359, 10.039, 5.457], [8.41, 9.022, 7.404], [3.289, 8.158, 5.637], [5.456, 6.79, 6.433], [8.818, 4.068, 11.498], [3.045, 9.826, 7.65], [9.927, 9.384, 6.975], [4.463, 6.661, 10.039], [8.284, 3.799, 7.399], [2.626, 2.093, 10.297], [8.353, 10.222, 14.354], [10.483, 0.13, 6.102], [9.8, 9.555, 14.495], [7.74, 1.018, 5.984], [6.879, 6.454, 7.128], [4.402, 2.863, 6.144], [0.426, 1.409, 6.972], [0.346, 1.41, 11.345], [3.821, 6.833, 6.416], [3.861, 0.31, 5.373], [7.257, 3.901, 16.683], [4.355, 2.19, 14.442], [8.003, 7.577, 6.799], [0.567, 2.962, 7.363], [3.082, 6.84, 7.894], [1.075, 2.599, 10.465], [7.867, 2.301, 6.971], [8.279, 9.181, 8.996], [9.19, 0.723, 5.231], [6.716, 6.516, 8.747], [3.444, 5.372, 5.79], [4.472, 10.071, 8.423], [1.948, 3.514, 6.789], [6.805, 1.919, 13.281], [4.22, 10.46, 9.946], [2.856, 9.693, 6.019], [0.592, 7.026, 17.28], [10.088, 5.206, 14.78], [3.412, 5.822, 9.111], [6.692, 8.123, 10.669], [5.273, 2.459, 13.085], [8.104, 3.951, 8.99], [0.556, 2.949, 8.981], [3.469, 4.04, 6.739], [0.331, 10.148, 13.429], [7.447, 10.14, 6.766], [8.932, 2.228, 14.664], [2.869, 5.502, 14.417], [2.479, 10.5, 11.899], [1.529, 5.351, 11.62], [0.363, 6.415, 12.036], [3.98, 4.497, 8.244], [5.157, 0.792, 7.597], [2.184, 5.617, 10.14], [9.219, 8.476, 11.453], [3.498, 0.92, 11.006], [7.414, 4.981, 6.703], [8.271, 8.029, 10.208], [8.797, 6.452, 10.028], [7.714, 7.288, 18.476], [2.609, 5.292, 12.815], [7.732, 0.218, 18.807], [9.508, 2.908, 19.254], [5.671, 0.488, 18.492], [9.121, 5.561, 18.722], [4.785, 7.288, 16.696], [9.887, 0.232, 18.493], [6.341, 5.737, 18.298], [2.386, 4.306, 15.388], [2.475, 9.621, 22.781], [5.884, 8.07, 19.234], [2.473, 2.937, 21.256], [0.607, 1.893, 18.47], [5.973, 8.186, 21.262], [5.946, 2.262, 17.07], [4.224, 6.783, 20.776], [6.045, 3.096, 19.167], [9.475, 9.617, 22.786], [7.723, 9.305, 20.969], [2.473, 1.561, 22.728], [1.945, 0.025, 18.448], [2.851, 5.424, 18.451], [4.226, 0.272, 22.353], [3.742, 0.806, 18.875], [9.828, 6.798, 15.701], [2.474, 6.812, 22.731], [0.724, 9.304, 20.966], [0.726, 6.784, 20.775], [9.656, 8.109, 19.186], [0.723, 4.055, 20.963], [5.974, 2.938, 21.256], [7.725, 0.27, 22.354], [2.471, 4.37, 22.782], [7.722, 6.785, 20.775], [3.159, 10.082, 15.181], [4.222, 1.534, 20.772], [7.724, 5.521, 22.355], [0.726, 1.533, 20.77], [9.474, 2.937, 21.256], [7.979, 6.74, 16.445], [5.975, 4.366, 22.785], [3.896, 1.744, 17.08], [4.223, 5.521, 22.357], [7.725, 1.533, 20.771], [4.219, 6.968, 18.604], [0.724, 5.52, 22.354], [9.474, 6.808, 22.729], [0.528, 9.09, 18.037], [4.224, 4.055, 20.968], [1.728, 1.729, 13.683], [9.474, 8.187, 21.26], [2.548, 2.528, 19.126], [4.227, 9.307, 20.964], [9.474, 1.557, 22.724], [5.206, 4.005, 12.674], [2.475, 8.188, 21.259], [6.05, 5.498, 16.178], [0.725, 0.272, 22.352], [4.764, 4.068, 16.807], [2.797, 3.751, 17.248], [0.81, 4.006, 17.919], [5.973, 9.615, 22.79], [1.503, 1.924, 16.554], [9.474, 4.368, 22.783], [2.513, 8.042, 19.055], [7.816, 3.926, 18.591], [7.836, 1.859, 17.818], [0.652, 5.766, 18.807], [5.975, 1.555, 22.723], [7.724, 4.055, 20.966], [5.971, 6.806, 22.731], [4.069, 8.027, 14.813], [4.505, 5.711, 14.637], [8.82, 4.03, 13.609], [6.142, 5.758, 12.807], [8.203, 6.353, 12.798], [10.36, 9.204, 16.003], [5.421, 7.427, 13.14], [2.806, 1.35, 15.193], [7.754, 9.138, 17.733], [6.547, 1.059, 15.646], [6.962, 4.984, 14.372], [2.288, 6.981, 14.784]]}, "structure_after_r2SCAN": {"cell_angstrom": [10.5, 10.5, 28.0], "elements": "Si Si O O O Si O Si Si O O Si O O Si O O O O O O Si O O Si Si Si Si O O O Si O O O O Si O Si O O O O O Si O O O Si O O Si O Si O O Si O O O Si O Si O O O O O Si O Si O Hf O Hf O O O O O O O O O Hf Hf Hf Hf O O O O O O O Hf Hf Hf O O O O O Hf Hf O O O O Hf O Hf O O O Hf O Hf Hf O Hf O O Hf O O O O Hf Hf Hf O Hf O O O O O Hf O Hf O O O Lu O Lu Nb O O O Nb O O O O", "tags": "110100111011100001001011010000100110001000000011011111000101111100111011111111111121212121222112112221222221222212122122121212212121112121111222111111111111", "positions_angstrom": [[9.743, 7.227, 12.402], [5.758, 7.558, 9.536], [6.332, 1.3, 5.21], [10.051, 7.889, 13.929], [5.314, 8.679, 8.417], [4.929, 1.329, 6.064], [4.768, 1.724, 11.696], [8.194, 4.949, 10.304], [1.325, 0.73, 12.598], [9.841, 3.925, 6.937], [6.756, 5.375, 11.012], [7.975, 1.093, 14.289], [1.096, 3.839, 11.535], [1.359, 10.039, 5.457], [8.41, 9.022, 7.404], [3.289, 8.158, 5.637], [5.456, 6.79, 6.433], [8.988, 4.089, 11.38], [3.045, 9.826, 7.65], [9.927, 9.384, 6.975], [4.507, 6.677, 10.04], [8.284, 3.799, 7.399], [2.658, 2.103, 10.196], [8.642, 10.081, 14.416], [10.483, 0.13, 6.102], [10.112, 9.463, 14.502], [7.74, 1.018, 5.984], [6.879, 6.454, 7.128], [4.402, 2.863, 6.144], [0.426, 1.409, 6.972], [0.463, 1.441, 11.414], [3.821, 6.833, 6.416], [3.861, 0.31, 5.373], [7.836, 3.87, 16.684], [4.652, 1.972, 14.294], [8.003, 7.577, 6.799], [0.567, 2.962, 7.363], [3.082, 6.84, 7.894], [1.124, 2.612, 10.455], [7.867, 2.301, 6.971], [8.279, 9.181, 8.996], [9.19, 0.723, 5.231], [6.716, 6.516, 8.747], [3.444, 5.372, 5.79], [4.472, 10.071, 8.423], [1.948, 3.514, 6.789], [6.939, 1.348, 13.039], [4.254, 10.44, 9.943], [2.856, 9.693, 6.019], [1.202, 6.99, 17.268], [10.647, 5.137, 14.666], [3.476, 5.834, 9.097], [6.758, 8.129, 10.672], [5.594, 2.259, 12.96], [8.104, 3.951, 8.99], [0.556, 2.949, 8.981], [3.469, 4.04, 6.739], [0.545, 10.084, 13.373], [7.447, 10.14, 6.766], [9.162, 2.143, 14.2], [3.257, 5.383, 14.372], [2.652, 10.593, 11.912], [1.736, 5.318, 11.636], [0.604, 6.43, 12.01], [3.98, 4.497, 8.244], [5.157, 0.792, 7.597], [2.277, 5.559, 10.129], [9.353, 8.464, 11.417], [3.588, 0.997, 10.933], [7.414, 4.981, 6.703], [8.334, 8.037, 10.203], [8.864, 6.476, 9.947], [8.358, 7.231, 18.446], [2.884, 5.226, 12.778], [8.321, 0.2, 18.792], [10.097, 2.821, 19.254], [6.267, 0.457, 18.465], [9.751, 5.499, 18.755], [5.336, 7.194, 16.657], [10.48, 0.18, 18.49], [6.949, 5.7, 18.278], [2.879, 4.165, 15.365], [3.113, 9.551, 22.777], [6.509, 8.01, 19.225], [3.11, 2.867, 21.252], [1.204, 1.839, 18.51], [6.61, 8.116, 21.258], [6.514, 2.24, 17.066], [4.861, 6.712, 20.772], [6.687, 3.052, 19.167], [10.112, 9.547, 22.782], [8.36, 9.234, 20.965], [3.11, 1.491, 22.724], [2.546, -0.07, 18.428], [3.468, 5.357, 18.431], [4.863, 0.202, 22.349], [4.33, 0.745, 18.833], [10.509, 6.723, 15.627], [3.111, 6.741, 22.727], [1.361, 9.234, 20.962], [1.364, 6.714, 20.771], [10.299, 8.041, 19.18], [1.361, 3.984, 20.959], [6.611, 2.868, 21.252], [8.362, 0.2, 22.35], [3.108, 4.299, 22.778], [8.359, 6.714, 20.771], [3.486, 9.959, 15.189], [4.86, 1.463, 20.768], [8.361, 5.451, 22.351], [1.363, 1.462, 20.766], [10.111, 2.867, 21.252], [8.682, 6.666, 16.458], [6.612, 4.296, 22.781], [4.439, 1.684, 17.043], [4.86, 5.451, 22.353], [8.362, 1.463, 20.767], [4.848, 6.893, 18.609], [1.362, 5.45, 22.35], [10.111, 6.738, 22.725], [1.077, 9.054, 17.98], [4.861, 3.985, 20.964], [1.914, 1.67, 13.8], [10.111, 8.117, 21.256], [3.173, 2.467, 19.124], [4.864, 9.237, 20.96], [10.111, 1.487, 22.72], [5.783, 3.829, 12.805], [3.112, 8.117, 21.255], [6.616, 5.448, 16.177], [1.362, 0.202, 22.348], [5.329, 4.024, 16.761], [3.366, 3.686, 17.233], [1.407, 3.965, 17.95], [6.61, 9.545, 22.786], [2.003, 1.865, 16.611], [10.112, 4.297, 22.779], [3.172, 7.96, 19.073], [8.447, 3.875, 18.565], [8.437, 1.79, 17.73], [1.284, 5.745, 18.805], [6.612, 1.485, 22.719], [8.362, 3.985, 20.962], [6.608, 6.736, 22.727], [4.477, 7.924, 14.816], [4.893, 5.62, 14.539], [9.308, 4.061, 13.447], [6.484, 5.697, 12.876], [8.493, 6.303, 12.724], [10.815, 9.132, 15.953], [5.836, 7.412, 13.203], [3.166, 1.242, 15.167], [8.385, 9.097, 17.753], [6.965, 1.169, 15.54], [7.458, 4.982, 14.402], [2.652, 6.839, 14.822]]}, "run_times": ["melt and quench of 2 cells with the learned potential PET-MAD, 64 runs (156 atoms): 2,317 to 8,830 s each on 4 vCPUs (AMD EPYC, Intel Xeon).", "r²SCAN relaxation, 128 runs (156 atoms): 82 to 700 s each on 16 vCPUs (AMD EPYC, Intel Xeon).", "HSE06 single point, 4 runs (156 atoms): 394 to 645 s each on 16 vCPUs (AMD EPYC, Intel Xeon)."]}